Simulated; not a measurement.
{"formula": "BaSrNi2O6", "space_group": "P-6m2", "property": "Raman spectrum", "method": {"name": "harmonic modes at Γ, from force constants and Born charges by perturbation theory in r²SCAN+U, and Raman tensors by perturbation theory in r²SCAN, with Placzek's formula for a powder's areas at 532 nm and 300 K, off resonance", "program": "The DFT code, with our own scripts for the modes, their symmetries and their areas", "known_error": "In our tests on 40 insulators, half of 110 measured Raman lines were met within 1.4%, and nine in ten within 7%; none of those crystals had an imaginary mode at Γ."}, "notes": ["Strongest means of largest area. Widths aren't calculated, and a narrow line may stand taller.", "Only a few kinds of bond are examined in naming a mode's motion, so it may also stretch others.", "Stability away from Γ wasn't calculated.", "The remaining notes are on the crystal's structure and ground state.", "In a compound of low-spin Fe, Co or Ni without moments, the gap in r²SCAN+U can be too wide as well as too narrow."], "caution": "Some of these results are doubtful; see the notes after them.", "values": {"lines_allowed_by_symmetry": 12, "strongest_line_cm-1": null, "strongest_line_percent_of_area": null, "strongest_line_efficiency_1e-9_per_cm_per_sr": null, "total_efficiency_1e-9_per_cm_per_sr": null, "lines": [{"frequency_cm-1": 117, "symmetry": "E′", "area_percent_of_strongest": null, "kinetic_energy_and_motion": "Sr 80%"}, {"frequency_cm-1": 148, "symmetry": "E′", "area_percent_of_strongest": null, "kinetic_energy_and_motion": "Ba 60%, Ni 21%, O 18%"}, {"frequency_cm-1": 304, "symmetry": "E″", "area_percent_of_strongest": null, "kinetic_energy_and_motion": "Ni 68%, O 32%"}, {"frequency_cm-1": 350, "symmetry": "E′", "area_percent_of_strongest": null, "kinetic_energy_and_motion": "O 98%"}, {"frequency_cm-1": 434, "symmetry": "E′", "area_percent_of_strongest": null, "kinetic_energy_and_motion": "O 94%"}, {"frequency_cm-1": 437, "symmetry": "E″", "area_percent_of_strongest": null, "kinetic_energy_and_motion": "O 92%; stretches Ni–O"}, {"frequency_cm-1": 469, "symmetry": "E″", "area_percent_of_strongest": null, "kinetic_energy_and_motion": "O 76%, Ni 24%; stretches Ni–O"}, {"frequency_cm-1": 497, "symmetry": "A1′", "area_percent_of_strongest": null, "kinetic_energy_and_motion": "Ni 54%, O 46%"}, {"frequency_cm-1": 542, "symmetry": "E′", "area_percent_of_strongest": null, "kinetic_energy_and_motion": "O 99%; stretches Ni–O"}, {"frequency_cm-1": 624, "symmetry": "E′", "area_percent_of_strongest": null, "kinetic_energy_and_motion": "O 62%, Ni 38%; stretches Ni–O"}, {"frequency_cm-1": 645, "symmetry": "A1′", "area_percent_of_strongest": null, "kinetic_energy_and_motion": "O 91%; stretches Ni–O"}, {"frequency_cm-1": 664, "symmetry": "A1′", "area_percent_of_strongest": null, "kinetic_energy_and_motion": "O 63%, Ni 37%; stretches Ni–O"}], "optical_modes_by_where_symmetry_allows_them": {"Raman": "3A1′ + 3E″", "infrared": "4A2″", "Raman and infrared": "6E′", "neither Raman nor infrared": "2A2′"}, "mean_electronic_permittivity": 5.54}, "structure": {"cell": {"a": 5.527, "c": 4.759}, "sites": [["Ba", "1a", 0, 0, 0], ["Sr", "1d", "1/3", "2/3", 0.5], ["Ni", "2i", "2/3", "1/3", 0.2498], ["O", "3j", 0.5162, 0.4838, 0], ["O", "3k", 0.8164, 0.1836, 0.5]], "relaxed_in": "r²SCAN+U (U = 2.4 eV on Ni)", "starting_structure": "a calculated one, made by putting other elements into a structure from the Materials Project or the Crystallography Open Database and relaxing it with the learned potential PET-OMat"}, "ground_state": {"method": "r²SCAN+U", "program": "dft", "energy_above_hull_meV_per_atom": 21, "magnetic_order": "none"}, "notes_on_the_results": {"notes": ["By the unsettled areas, the line of largest area, at 645 cm⁻¹ and of symmetry A1′, has an efficiency of 1719 × 10⁻⁹ per cm and steradian, and 49% of the area of all the transverse lines. Together, they have 3523 × 10⁻⁹ per cm and steradian.", "No strongest line or area counts as a value, since the structure is unstable as calculated.", "In the vibration at 645 cm⁻¹, with the largest move of an atom taken as 0.1 Å, the first-order changes of length include +0.03 to +0.09 Å for Ni–O (1.86 to 1.87 Å long), −0.03 to −0.01 Å for Ba–O (2.77 to 2.96 Å long, and changing most at 2.96) and −0.06 to 0.00 Å for Sr–O (2.77 to 2.95 Å long, and changing most at 2.95).", "For the three strongest lines by the unsettled areas, the sites with at least 15% of the kinetic energy are: O1 (71%) and O2 (20%) in the A1′ line at 645 cm⁻¹; O1 (76%) and O2 (16%) in the E″ line at 437 cm⁻¹; O1 (54%) and O2 (46%) in the E′ line at 542 cm⁻¹. An element's sites are numbered in the structure's order.", "With a least direct gap of only 1.80 eV in r²SCAN, the Raman strengths are rough, and in our test a gap of 1.2 eV gave ZnO the wrong strongest line. They grow fast as a gap narrows, so any error in the gap shows in them, and a laser of 2.33 eV that is near the real gap, or above it, gives other strengths, by resonance.", "An imaginary frequency means that in r²SCAN+U the crystal would distort along that vibration. Moving the atoms along the vibration at 38i cm⁻¹ would lower the space group to P3m1.", "Polar modes are given at their transverse frequencies, with only the Raman area that is scattered within about 15 cm⁻¹ of those. Their longitudinal and oblique waves scatter at other frequencies, up to 675 cm⁻¹, and are left out of the lines, the total and the shares.", "An imaginary mode, A2″ at 38i cm⁻¹, isn't Raman-active, and so isn't among the lines."]}, "run_times": {"this_property": ["r²SCAN+U DFPT Γ-point phonons, permittivity and Born charges with their ground state (10 atoms, 150 k-points, further k-points of its own for the field's response): 33 s on 16 vCPUs (AMD EPYC).", "r²SCAN+U DFPT Γ-point phonons with their ground state (10 atoms, 576 k-points): 56 s on 16 vCPUs (AMD EPYC).", "r²SCAN DFPT Raman tensors and χ⁽²⁾ with their ground state (10 atoms, 80 k-points, further k-points of its own for the field's response): 45 s on 16 vCPUs (Intel Xeon).", "r²SCAN single point, 2 runs (10 atoms): 6 s (80 k-points) and 11 s (392 k-points) on 4 vCPUs (AMD EPYC).", "r²SCAN single point with band energies, 2 runs (10 atoms, 392 k-points): 14 s (bands at 22 k-points) and 20 s (bands at 70 k-points) on 4 vCPUs (Intel Xeon).", "Together these used 39 vCPU-minutes."]}}